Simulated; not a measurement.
{"material": "amorphous Si₈₇Ca₁₃ oxynitride with 62% N", "family": "silicate glasses and oxynitrides", "design": {"base": "Si", "second": "Ca", "second_percent": 13, "third": null, "third_percent": 0, "fourth": null, "fourth_percent": 0, "nitrogen": 62}, "nominal_atomic_percent": {"Ca": 5.36, "N": 36.46, "O": 22.35, "Si": 35.84}, "method": "One cell of this glass, which learned potentials quenched from the melt and DFT then relaxed. One cell's values scatter about the glass's. Springs kept the hot anions from pairing. So fast a quench leaves more disorder than a real glass has, and the composition may really crystallise or unmix. VASP then calculated the cells in r²SCAN+rVV10 at one k-point, without spin. A cell counts as relaxed if no force is over 0.15 eV/Å. A learned potential proposes how the ions follow a strain or a field, and directions in which it slides are pinned. That can leave one cell's modulus a fifth too high. The moduli are Voigt's averages, an upper bound. Neighbours are counted within 1.32 times the cation's usual distance to its three nearest anions, and their means are over the cations. The mean bond length averages each kind of bond's median. The formation energy is from the elements' crystals and molecules, whose runs had their own cutoff and k-meshes, with no correction. The electrons' responses are plain r²SCAN's. The spectrum is of independent electrons on a finer mesh, with the empty bands raised by HSE06's shift. Tauc's line is fitted where α is 30,000 to 200,000 per cm, and no gap is given where it ends well below the cells' lowest transitions. The index is at 633 nm, from ε∞ in a finite field, with that spectrum's dispersion.", "check_against_measurements": {"summary": "Against measurements on dense films and bulk glasses of oxides and oxynitrides, this method's mean error, and its root-mean-square error in a change, were: density 1% low and 5% (45 cases); Young's modulus 18% low and 21% (29 cases); index 1% high and 3% (34 cases); dielectric constant κ 3% low and 37% (76 cases); Tauc gap 13% low and 23% (31 cases, and 1 with no value). Over amorphous materials of all sorts, they were 1% high and 2% for 50 bond lengths, and 1% high and 13% for 53 coordination numbers. No formation energy or thermal conductivity was compared.", "properties": {"density": {"bar": "met", "least_change_taken_as_resolved": "12%"}, "Young's modulus": {"bar": "missed, with an error in a change of 21% (23% among films), against a bar of 11% and 64% for predicting no change", "least_change_taken_as_resolved": "26%"}, "refractive index": {"bar": "missed, with an error in a change of 4.1% among films, against a bar of 3.5% and 19% for predicting no change", "least_change_taken_as_resolved": "7%"}, "dielectric constant κ": {"bar": "missed, with an error in a change of 37% (45% among films), against a bar of 15% and 90% for predicting no change", "least_change_taken_as_resolved": "45%"}, "Tauc gap": {"bar": "missed, with an error in a change of 23%, against a bar of 9% and 39% for predicting no change", "least_change_taken_as_resolved": "26%"}, "mean bond length": {"bar": "missed, with an error in a change of 2.7% among films, against a bar of 2% and 22% for predicting no change", "least_change_taken_as_resolved": "4%"}, "mean coordination number": {"bar": "missed, with an error in a change of 13% (15% among films), against a bar of 10% and 69% for predicting no change", "least_change_taken_as_resolved": "17%"}}}, "atoms_in_the_cell": {"Ca": 6, "N": 36, "O": 22, "Si": 35}, "density_g_per_cm3": 2.79, "youngs_modulus_gpa": 121.3, "mean_coordination": 4.22, "mean_bond_length_angstrom": 1.849, "formation_energy_ev_per_atom": -1.794, "static_dielectric_constant": 8.249, "refractive_index": 1.833, "tauc_gap_ev": 5.047, "bulk_modulus_gpa": 64.463, "shear_modulus_gpa": 51.122, "electronic_dielectric_constant": 3.28, "hse06_gap_between_levels_at_gamma_ev": 4.368, "failures": [], "structure_from_the_learned_potential": {"cubic_cell_side_angstrom": 10.718, "positions_angstrom": {"Ca": [[8.152, 5.052, 8.862], [6.576, 0.402, 5.09], [4.007, 2.643, 0.438], [10.71, 6.025, 0.913], [9.924, 1.649, 8.168], [10.427, 5.354, 5.784]], "N": [[4.499, 8.338, 7.214], [4.348, 5.949, 6.082], [5.427, 8.788, 10.557], [0.128, 1.684, 10.581], [5.03, 6.583, 3.133], [0.024, 10.203, 6.136], [1.413, 3.293, 3.124], [4.414, 4.694, 1.08], [1.997, 0.807, 7.603], [8.396, 2.804, 9.803], [6.17, 2.009, 3.421], [10.422, 1.583, 3.289], [10.551, 7.646, 4.858], [10.693, 8.0, 10.309], [5.977, 2.705, 6.024], [6.893, 9.463, 8.113], [0.879, 3.402, 8.083], [10.436, 5.671, 9.086], [8.463, 1.479, 1.657], [5.528, 2.557, 8.996], [1.924, 5.067, 5.189], [6.752, 0.457, 10.169], [2.141, 10.337, 10.584], [3.511, 3.449, 7.183], [6.233, 6.645, 0.597], [10.364, 10.163, 1.368], [9.362, 4.354, 3.829], [4.317, 10.543, 8.97], [8.259, 8.883, 5.782], [8.235, 6.969, 3.392], [4.18, 4.137, 3.985], [2.259, 9.27, 5.764], [2.042, 0.707, 2.107], [8.072, 8.88, 0.192], [6.618, 4.81, 4.7], [8.955, 9.99, 3.794]], "O": [[1.994, 1.183, 4.901], [8.487, 0.936, 6.158], [2.202, 5.616, 2.319], [6.148, 4.612, 7.515], [2.801, 2.004, 9.469], [0.565, 7.852, 7.503], [3.395, 6.993, 0.217], [4.75, 10.552, 6.347], [5.025, 6.446, 8.89], [8.809, 7.543, 8.249], [8.574, 4.237, 6.738], [4.485, 0.367, 0.959], [1.902, 4.882, 10.483], [9.317, 10.275, 9.384], [2.252, 5.68, 7.889], [4.752, 8.868, 4.493], [6.753, 6.961, 6.911], [6.21, 8.887, 2.349], [7.038, 4.712, 2.242], [3.542, 8.963, 2.2], [9.932, 3.719, 1.344], [6.265, 2.643, 0.743]], "Si": [[0.64, 8.538, 6.007], [9.752, 9.257, 0.063], [1.595, 0.123, 6.082], [1.174, 4.863, 8.878], [1.414, 1.602, 3.43], [7.722, 9.945, 9.563], [7.741, 8.221, 7.213], [5.173, 6.799, 7.308], [4.889, 7.191, 10.313], [7.031, 2.199, 2.065], [10.403, 7.341, 8.798], [9.485, 0.335, 2.574], [3.081, 10.293, 1.376], [6.824, 2.175, 9.925], [2.278, 2.528, 7.964], [9.18, 10.368, 5.522], [2.916, 5.008, 6.531], [9.453, 2.417, 0.379], [9.019, 8.151, 4.291], [5.67, 5.546, 1.761], [7.084, 4.101, 6.238], [8.011, 5.324, 3.511], [5.558, 3.2, 4.404], [10.34, 3.325, 2.954], [5.246, 10.439, 10.377], [5.169, 3.204, 7.545], [2.722, 0.37, 9.139], [5.214, 9.775, 7.772], [3.913, 9.139, 5.845], [3.002, 5.523, 0.852], [2.428, 4.543, 3.687], [0.879, 0.501, 0.721], [6.711, 8.267, 0.915], [4.987, 5.6, 4.534], [4.834, 8.287, 2.993]]}}, "structure_relaxed_by_dft": {"cubic_cell_side_angstrom": 10.737, "positions_angstrom": {"Ca": [[8.175, 5.073, 8.864], [6.577, 0.414, 5.103], [4.041, 2.668, 0.394], [0.002, 6.011, 0.887], [9.947, 1.653, 8.195], [10.459, 5.35, 5.787]], "N": [[4.516, 8.354, 7.227], [4.371, 5.951, 6.104], [5.447, 8.808, 10.577], [0.122, 1.698, 10.601], [5.046, 6.595, 3.144], [0.023, 10.222, 6.141], [1.417, 3.296, 3.156], [4.427, 4.71, 1.078], [2.003, 0.804, 7.607], [8.408, 2.813, 9.823], [6.162, 2.008, 3.43], [10.443, 1.586, 3.287], [10.554, 7.643, 4.893], [10.701, 8.01, 10.333], [5.994, 2.709, 6.045], [6.91, 9.48, 8.12], [0.884, 3.405, 8.087], [10.463, 5.682, 9.087], [8.47, 1.491, 1.669], [5.521, 2.566, 9.031], [1.941, 5.093, 5.194], [6.762, 0.459, 10.182], [2.134, 10.365, 10.604], [3.522, 3.455, 7.192], [6.25, 6.659, 0.611], [10.371, 10.197, 1.362], [9.391, 4.374, 3.837], [4.326, 10.561, 8.985], [8.274, 8.903, 5.791], [8.241, 6.981, 3.405], [4.194, 4.149, 3.995], [2.258, 9.277, 5.775], [2.037, 0.706, 2.113], [8.084, 8.905, 0.199], [6.636, 4.815, 4.715], [8.982, 10.002, 3.8]], "O": [[1.995, 1.174, 4.906], [8.499, 0.943, 6.158], [2.202, 5.615, 2.313], [6.176, 4.608, 7.551], [2.803, 2.003, 9.477], [0.576, 7.885, 7.533], [3.407, 7.003, 0.218], [4.743, 10.572, 6.356], [5.043, 6.462, 8.914], [8.827, 7.547, 8.261], [8.594, 4.248, 6.751], [4.483, 0.381, 0.951], [1.909, 4.891, 10.491], [9.332, 10.285, 9.395], [2.262, 5.684, 7.899], [4.751, 8.882, 4.503], [6.77, 6.975, 6.924], [6.222, 8.906, 2.363], [7.05, 4.712, 2.258], [3.557, 8.994, 2.208], [9.953, 3.724, 1.355], [6.277, 2.65, 0.745]], "Si": [[0.637, 8.55, 6.024], [9.765, 9.273, 0.065], [1.599, 0.113, 6.089], [1.18, 4.871, 8.882], [1.412, 1.602, 3.434], [7.729, 9.962, 9.58], [7.758, 8.24, 7.228], [5.187, 6.811, 7.329], [4.909, 7.206, 10.341], [7.035, 2.214, 2.078], [10.425, 7.357, 8.814], [9.494, 0.34, 2.578], [3.079, 10.318, 1.374], [6.834, 2.179, 9.945], [2.284, 2.528, 7.969], [9.197, 10.388, 5.526], [2.932, 5.016, 6.539], [9.461, 2.423, 0.388], [9.03, 8.161, 4.306], [5.685, 5.556, 1.77], [7.097, 4.105, 6.254], [8.03, 5.331, 3.526], [5.569, 3.207, 4.418], [10.365, 3.333, 2.969], [5.254, 10.46, 10.396], [5.181, 3.205, 7.566], [2.727, 0.364, 9.151], [5.226, 9.795, 7.786], [3.915, 9.145, 5.859], [3.011, 5.53, 0.846], [2.438, 4.552, 3.693], [0.872, 0.512, 0.722], [6.725, 8.287, 0.926], [5.0, 5.614, 4.549], [4.842, 8.301, 3.002]]}}, "run_times": ["melt and quench on the learned potential PET-MAD-S 1.6 (with VASP's single points, to correct its pressure), 6 runs (97 to 104 atoms): 5,863 to 7,981 s each on 4 vCPUs (AMD EPYC).", "r²SCAN+rVV10 relaxation in VASP, 6 runs (97 to 104 atoms): 185 to 629 s each on 16 vCPUs (AMD EPYC, Intel Xeon).", "r²SCAN response to a field in VASP, 4 runs (97 to 100 atoms): 699 to 878 s each on 16 vCPUs (AMD EPYC, Intel Xeon).", "r²SCAN+rVV10 force constants in VASP, 4 runs (97 to 100 atoms): 327 to 581 s each on 16 vCPUs (AMD EPYC, Intel Xeon).", "r²SCAN+rVV10 elastic constants in VASP, 6 runs (97 to 104 atoms): 559 to 800 s each on 16 vCPUs (AMD EPYC, Intel Xeon).", "HSE06 levels in VASP, 4 runs (97 to 100 atoms): 91 to 178 s each on 16 vCPUs (AMD EPYC, Intel Xeon).", "r²SCAN optical spectrum in VASP, 4 runs (97 to 100 atoms): 370 to 494 s each on 16 vCPUs (AMD EPYC, Intel Xeon)."]}